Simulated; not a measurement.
{"formula": "Ba3RhN3", "space_group": "P6_3/m", "property": "plasma frequency and Fermi velocity", "method": {"name": "r²SCAN", "program": "The DFT code and BoltzTraP2 26.3.1", "known_error": "In our tests on 28 metals, its plasma frequencies missed the measured ones by 13% in the median and were mostly too high, most of all in the magnets Fe and FeSn, at 1.7 and 2.6 times the measured."}, "notes": ["BoltzTraP2 interpolated the bands from 234 irreducible k-points. The sums over the Fermi surface are at 300 K, without spin–orbit coupling. The plasma frequency is Drude's, unscreened. All electrons are taken to have one mean free path λ, which isn't calculated. Correlations that make electrons heavier are left out.", "These are the figures of the magnetic order that is given, and can change much with that order.", "The remaining notes are on the crystal's structure and ground state.", "r²SCAN can give a metal moments that are too large, or that the real one lacks, and can choose the wrong order."], "caution": "Some of these results are doubtful; see the notes after them.", "structure": {"cell": {"a": 8.077, "c": 5.601}, "sites": [["Ba", "6h", 0.3648, 0.0977, 0.25], ["Rh", "2c", "1/3", "2/3", 0.25], ["N", "6h", 0.1141, 0.6897, 0.25]], "relaxed_in": "r²SCAN", "starting_structure": "a calculated one from the Open Quantum Materials Database"}, "values": {"plasma_frequency_eV": 1.85, "rms_fermi_velocity_1e5_m_per_s": 2.44, "resistivity_times_mean_free_path_1e-16_ohm_m2": 42.2, "lowest_plasma_frequency_eV": 0.43, "highest_plasma_frequency_eV": 3.15, "resistivity_times_mean_free_path_along_best_axis_1e-16_ohm_m2": 15.2, "resistivity_times_mean_free_path_along_worst_axis_1e-16_ohm_m2": 392, "spin_polarisation_of_current_percent": 36}, "ground_state": {"method": "r²SCAN", "program": "dft", "energy_above_hull_meV_per_atom": 82, "magnetic_order": "ferrimagnetic", "kind_of_order_is_decided_in_this_method": false}, "notes_on_the_results": {"notes": ["The plasma frequency is 0.43 eV in the ab plane and 3.15 along c, with a root mean square of 1.85.", "The resistivity times λ is 392 × 10⁻¹⁶ Ω m² in the ab plane and 15.2 along c, with a harmonic mean of 42.2.", "The mean plasma frequency is 1.53 eV for the majority spin and 1.04 eV for the minority spin, which add in squares. In these sums the two spins have 0.17 and 0.33 states per eV and atom, with root-mean-square velocities of 3.43 and 1.70 × 10⁵ m/s. With one relaxation time, the current's spin polarisation is 36%, in favour of the majority spin.", "Its free electrons move almost only along one direction. Such a metal often opens a gap by a Peierls distortion, which needs a larger cell or less symmetry than the relaxation allows.", "The remaining notes are on the crystal's structure and ground state.", "The magnetic order is undecided, since the lowest states are too close to rank with confidence."]}, "run_times": {"this_property": ["r²SCAN single point with band energies, 5 runs (14 atoms, 324 k-points, spin-polarised): from 30 s (bands at 40 k-points) to 84 s (bands at 320 k-points) on 16 vCPUs (AMD EPYC), summing to 4.9 min.", "BoltzTraP2, band interpolation and Boltzmann transport, 3 runs (14 atoms, 12 bands): from 3 s (40 irreducible k-points) to 3 s (234 irreducible k-points) on 4 vCPUs (Intel Xeon), summing to 9 s.", "Together these used 78 vCPU-minutes."]}}